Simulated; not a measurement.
{"formula": "CoRuGaSi", "space_group": "F-43m", "property": "band gap", "method": {"name": "HSE06, without phonons or spin–orbit coupling", "program": "dft", "known_error": "In our tests HSE06 closed several narrow gaps, of up to 0.3 eV, and an optical one of 0.75 eV. A zero can also be false where the real crystal has a lower symmetry."}, "notes": ["An atomic sphere holds only a third to three quarters of a 4d or 5d ion's spin.", "The remaining notes are on the crystal's structure and ground state.", "r²SCAN puts the magnetic metals Cr, Fe and Co too low in energy beside many of their compounds, so one that has been made can seem unstable, most of all where that element is among its competing phases.", "r²SCAN can give a metal moments that are too large, or that the real one lacks, and can choose the wrong order."], "structure": {"cell": {"a": 5.775}, "sites": [["Co", "4a", 0, 0, 0], ["Ru", "4b", 0.5, 0.5, 0.5], ["Ga", "4c", 0.25, 0.25, 0.25], ["Si", "4d", 0.75, 0.75, 0.75]], "relaxed_in": "r²SCAN", "starting_structure": "a calculated one from the Alexandria database"}, "values": {"band_gap_eV": 0.0, "sizes_of_the_largest_moments_within_atomic_spheres_μB": {"Co": 1.26, "Ru": 0.16}}, "ground_state": {"method": "r²SCAN", "program": "dft", "energy_above_hull_meV_per_atom": 105, "band_gap_eV": 0.0, "magnetic_order": "antiferromagnetic"}, "run_times": {"this_property": ["HSE06 single point with band energies (8 atoms, 245 k-points, bands at 8 k-points, spin-polarised): 29 s on 16 vCPUs (AMD EPYC).", "HSE06 single point (8 atoms, 245 k-points, spin-polarised): 22 s on 16 vCPUs (AMD EPYC).", "Together these used 14 vCPU-minutes."]}}